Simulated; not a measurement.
{"formula": "Pu2O2BrCl", "space_group": "P4mm", "property": "band gap", "method": {"name": "HSE06, without phonons or spin–orbit coupling", "program": "dft", "known_error": "We have no test on such magnets, and in our tests on four magnetic dioxides of actinides HSE06 missed the measured gap by 0.3 eV on average."}, "notes": ["Whether the gap is direct is judged in the zone of the magnetic cell, which is twice as large as the crystal's primitive cell and folds its bands.", "HSE06 with spin–orbit coupling isn't set up here for magnets.", "Spin–orbit coupling, which is left out, splits a partly filled f shell, and may change this gap markedly.", "The remaining notes are on the crystal's structure and ground state.", "A partly filled 5f shell has several states in r²SCAN, and a calculation can end in one that is up to 0.1 eV per atom above the lowest, with another gap and another ranking of the magnetic orders.", "r²SCAN puts the filled 5f levels of plutonium too high and the empty ones too low, so the real gap may be much wider than r²SCAN's, as it was by 1.5 to 2 eV in our tests of three dioxides.", "The ground state's two gaps alone don't show whether spin–orbit coupling has inverted the bands.", "r²SCAN+rVV10 can choose the wrong magnetic order, or give one to a crystal that really has none."], "caution": "Some of these results are doubtful; see the notes after them.", "structure": {"cell": {"a": 3.991, "c": 7.178}, "sites": [["Pu", "1a", 0, 0, 0], ["Pu", "1b", 0.5, 0.5, 0.3375], ["O", "2c", 0.5, 0, 0.1716], ["Br", "1a", 0, 0, 0.5469], ["Cl", "1b", 0.5, 0.5, 0.8213]], "relaxed_in": "r²SCAN+rVV10", "starting_structure": "a calculated one from the Open Quantum Materials Database"}, "values": {"band_gap_eV": 2.62, "gap_type": "indirect, but nearly direct", "least_direct_gap_eV": 2.63, "band_gap_with_spin_orbit_eV": null}, "ground_state": {"method": "r²SCAN+rVV10", "program": "dft", "energy_above_hull_meV_per_atom": 0, "band_gap_eV": 0.3, "band_gap_with_spin_orbit_eV": 0.3, "magnetic_order": "antiferromagnetic"}, "notes_on_the_results": {"notes": ["HSE06's state is the lower of two that were found with the d or f orbitals filled differently, by 8 meV per atom.", "The remaining notes are on the crystal's structure and ground state.", "The crystal's strongest bonds, judged by their lengths, formed layers before its relaxation, and now form a three-dimensional network.", "The ground state's moments on plutonium are the spins alone, without the orbital moments that spin–orbit coupling brings. The real moments on plutonium, and their order, may be quite different, or they may vanish.", "In its magnetic order, a distortion shifts atoms by up to 0.06 Å, which is averaged out in the structure that is given."]}, "run_times": {"this_property": ["HSE06 single point with band energies, 2 runs (12 atoms, 36 k-points, bands at 6 k-points, spin-polarised): 11 to 38 min each on 16 vCPUs (Intel Xeon).", "PBEsol+U single point, 2 runs (12 atoms, 12 k-points, spin-polarised): 22 s to 3.1 min each on 4 vCPUs (Intel Xeon).", "PBEsol+U search for the lowest filling of the orbitals (12 atoms, 12 k-points, spin-polarised, light settings): 4.8 min on 4 vCPUs (Intel Xeon).", "Together these used 14 vCPU-hours."]}}